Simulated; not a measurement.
{"formula": "Cs6ZnFeO5", "space_group": "Cm", "property": "electric field gradients and quadrupole couplings", "method": {"name": "r²SCAN+U+rVV10 (U = 2.5 eV on Fe)", "program": "dft", "known_error": "In our tests on 74 crystals, none a known magnet or with a U, 83 quadrupole couplings lay typically 10% from the measured ones, but small ones can be far off, and in four salts with nearly degenerate d orbitals Fe's Mössbauer splittings were mostly 1.6 to 3 times too large."}, "notes": ["The gradients are for atoms at rest. Vzz is the tensor's principal value of largest size. A coupling is the size of eQVzz/h, for the isotope's tabulated quadrupole moment Q (Stone, IAEA, INDC(NDS)-0833, 2021). A site's number counts its element's sites in the structure's order.", "The gradients are those of the magnetic state, whose order, uneven filling of the orbitals or slight distortion can give a site a gradient or an asymmetry that the structure's symmetry forbids. Where it makes a site's atoms differ, the largest is given. An NQR line leaves out the hyperfine field of that order, which would split it.", "The remaining notes are on the crystal's structure and ground state.", "In our tests on oxides, the gap in r²SCAN with a U missed measured ones by 0.5 eV on average, and was about as often too wide as too narrow.", "r²SCAN+U+rVV10 can choose the wrong magnetic order, or give one to a crystal that really has none."], "caution": "Some of these results are doubtful; see the notes after them.", "values": {"sites": {"Cs1": {"Vzz_1e21_V_per_m2": 6.49, "asymmetry": 0.83, "isotope": "133Cs", "quadrupole_coupling_size_MHz": 0.538, "highest_NQR_line_MHz": 0.107}, "Cs2": {"Vzz_1e21_V_per_m2": -12.4, "asymmetry": 0.7, "isotope": "133Cs", "quadrupole_coupling_size_MHz": 1.03, "highest_NQR_line_MHz": 0.209}, "Cs3": {"Vzz_1e21_V_per_m2": -4.71, "asymmetry": 0.77, "isotope": "133Cs", "quadrupole_coupling_size_MHz": 0.391, "highest_NQR_line_MHz": 0.078}, "Cs4": {"Vzz_1e21_V_per_m2": -6.57, "asymmetry": 0.53, "isotope": "133Cs", "quadrupole_coupling_size_MHz": 0.545, "highest_NQR_line_MHz": 0.113}, "Zn": {"Vzz_1e21_V_per_m2": 20.1, "asymmetry": 0.19, "Vzz_axis": "at 88° to its shortest bond (to O)", "isotope": "67Zn", "quadrupole_coupling_size_MHz": 59.4, "highest_NQR_line_MHz": 17.7}, "Fe": {"Vzz_1e21_V_per_m2": 6.72, "asymmetry": 0.43}, "O1": {"Vzz_1e21_V_per_m2": 5.73, "asymmetry": 0.99, "isotope": "17O", "quadrupole_coupling_size_MHz": 3.55, "highest_NQR_line_MHz": 0.939}, "O2": {"Vzz_1e21_V_per_m2": 5.14, "asymmetry": 0.42, "isotope": "17O", "quadrupole_coupling_size_MHz": 3.18, "highest_NQR_line_MHz": 0.924}, "O3": {"Vzz_1e21_V_per_m2": 1.72, "asymmetry": 0.86, "isotope": "17O", "quadrupole_coupling_size_MHz": 1.07, "highest_NQR_line_MHz": 0.289}}}, "structure": {"cell": {"a": 7.392, "b": 12.234, "c": 7.233, "beta": 95.4}, "sites": [["Cs", "2a", 0, 0, 0], ["Cs", "2a", 0.294, 0, 0.628], ["Cs", "4b", 0.1308, 0.2584, 0.3187], ["Cs", "4b", 0.1409, 0.2883, 0.8185], ["Zn", "2a", 0.436, 0, 0.1439], ["Fe", "2a", 0.8298, 0, 0.5105], ["O", "2a", 0.6008, 0, 0.3657], ["O", "4b", 0.3429, 0.1322, 0.0439], ["O", "4b", 0.4401, 0.3694, 0.5929]], "relaxed_in": "r²SCAN+U+rVV10 (U = 2.5 eV on Fe)", "starting_structure": "a calculated one from the Open Quantum Materials Database"}, "ground_state": {"method": "r²SCAN+U+rVV10", "program": "dft", "energy_above_hull_meV_per_atom": 8, "magnetic_order": "antiferromagnetic", "kind_of_order_is_decided_in_this_method": false}, "notes_on_the_results": {"notes": ["Where the asymmetry is near 1, Vzz's sign and axis say little.", "The remaining notes are on the crystal's structure and ground state.", "The magnetic order is undecided, since the lowest states are too close to rank with confidence. The spins lie 7.1 Å or more apart and hardly couple, so they would be paramagnetic at all but the lowest temperatures.", "The gap depends on the order: in r²SCAN+U+rVV10 and on the same k-points, another state, with a net moment of 4.0 μB per formula unit, has a gap that is 0.14 eV narrower.", "The electrons with a U may settle in several states, and this is the lowest that a search found in this cell."]}, "run_times": {"this_property": ["r²SCAN+U+rVV10 single point with electric field gradients (26 atoms, 64 k-points, spin-polarised): 3.2 min on 16 vCPUs (Intel Xeon)."]}}